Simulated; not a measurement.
{"formula": "CoCu2Al8", "space_group": "C2/m", "property": "Bader charges", "method": {"name": "r²SCAN, with Bader's analysis of the density", "program": "our DFT code", "known_error": "In our tests on over 100 crystals, our DFT code's and VASP's mean charges of an element differed by 0.01 e in the median, and by about 0.3 e at most, in perchlorates, where our DFT code's match a calculation with all the electrons."}, "notes": ["Sites are numbered by element in the order of the structure's list, and are given only where an element's atoms differ by 0.05 e or more.", "A Bader charge is not an oxidation state: in a salt it's usually smaller, and in an alloy it also counts how the atoms share the space.", "Our own script averages the atoms' charges, and gives any maximum of the density on a bond between two like atoms of a non-metal or metalloid to those atoms.", "Electrons between the atoms, as in an electride, count as an atom's unless the density has a maximum there.", "The remaining notes are on the crystal's structure and ground state.", "r²SCAN puts the magnetic metals Cr, Fe and Co too low in energy beside many of their compounds, so one that has been made can seem unstable, most of all where that element is among its competing phases."], "values": {"mean_charges_e": {"Co": -4.28, "Cu": -2.15, "Al": 1.07}, "charges_of_unlike_sites_e": {"Al1": 1.1, "Al2": 1.1, "Al3": 0.86, "Al4": 1.23}, "mean_basin_volumes_Å3": {"Co": 30.4, "Cu": 22.2, "Al": 10.9}}, "structure": {"cell": {"a": 16.434, "b": 4.081, "c": 5.052, "beta": 106.75}, "sites": [["Co", "2a", 0, 0, 0], ["Cu", "4i", 0.3187, 0, 0.2583], ["Al", "4i", 0.0862, 0, 0.4629], ["Al", "4i", 0.1472, 0, 1.014], ["Al", "4i", 0.2646, 0, 0.6845], ["Al", "4i", 0.4692, 0, 0.2128]], "relaxed_in": "r²SCAN", "starting_structure": "a calculated one from the Alexandria database"}, "ground_state": {"method": "r²SCAN", "program": "our DFT code", "energy_above_hull_meV_per_atom": 108, "magnetic_order": "none"}, "run_times": {"this_property": ["Our DFT code, r²SCAN single point with Bader charges (11 atoms, 576 k-points): 18 s on 16 vCPUs (AMD EPYC)."]}}